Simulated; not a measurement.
{"formula": "Hf8CN4", "space_group": "R-3m", "property": "orbital make-up of the electronic states", "method": {"name": "r²SCAN, with Löwdin's projections of the states", "program": "our DFT code", "known_error": "In our tests on 61 crystals, our DFT code and VASP agreed within 0.05 eV on a centre and 1 point on a share nine times in ten, but another choice of orbitals often changes a share by 10 to 60% of itself, and typically moves a centre by 0.1 eV, or by 0.3 for an early metal's d and 0.7 for a metal's p."}, "notes": ["Our DFT code projects the states on free atoms' orbitals, made orthogonal by Löwdin's method, and our own script averages over energy, so counts and shares are approximate.", "A shell's centre is the mean energy of the middle 80% of its filled states, over all its element's atoms, and its marks are the means around their 10% and 90% points. Its count includes its share of the bonds, so a formally empty shell has one too.", "What a shell has below the lowest energy that is counted, as in the 2s bands of N, O and F, is left out, so its count can be short.", "Energies are from the Fermi level, and states are counted down to −12 eV. A shell may have gaps between its marks, so its centre is a mean and needn't be a level. Weight in a distant band can pull a mark far out, and the centre too.", "Densities of states are of both spins, and are converged to about 5%, except beside narrow peaks and in dips. Those at the Fermi level are averaged over about 0.1 eV, so beside a steep edge they take in its tail.", "The rest of the states lies in shells that aren't named, such as most elements' outer s, or in no orbital, as between the atoms. Most metals' empty p shells aren't projected on, so their neighbours' counts and shares take in part of that weight.", "These states are calculated without spin–orbit coupling, which would split Hf 5d."], "structure": {"cell": {"a": 6.413, "c": 15.784}, "sites": [["Hf", "6c", 0, 0, 0.2458], ["Hf", "18h", 0.1652, 0.8348, 0.0851], ["C", "3a", 0, 0, 0], ["N", "3b", 0, 0, 0.5], ["N", "9d", 0.5, 0, 0.5]], "relaxed_in": "r²SCAN", "starting_structure": "a calculated one from the Alexandria database"}, "values": {"filled_shells": {"Hf 5d": {"electrons_per_atom": 2.7, "centre_eV": -3.0, "lower_mark_eV": -6.6, "upper_mark_eV": -0.5}, "C 2p": {"electrons_per_atom": 3.4, "centre_eV": -3.79, "lower_mark_eV": -5.8, "upper_mark_eV": -2.4}, "N 2p": {"electrons_per_atom": 4.0, "centre_eV": -5.72, "lower_mark_eV": -7.0, "upper_mark_eV": -4.0}}, "states_at_the_fermi_level_per_eV_per_atom": 0.45, "mean_states_per_eV_per_atom_in_ranges_from_the_fermi_level": {"−1.5 to 0 eV": 0.4, "−0.3 to 0 eV": 0.42, "0 to 0.3 eV": 0.47, "0 to 1.5 eV": 0.45}, "shares_at_the_fermi_level_percent": {"Hf 5d": 84, "N 2p": 8, "C 2p": 2, "the rest": 7}, "states_at_the_fermi_level_per_eV_per_atom_of_its_element": {"Hf 5d": 0.62, "C 2p": 0.099, "N 2p": 0.12}}, "ground_state": {"method": "r²SCAN", "program": "our DFT code", "energy_above_hull_meV_per_atom": 59, "magnetic_order": "none"}, "notes_on_the_results": {"notes": ["Within 1.5 eV of the Fermi level the density of states, per eV and atom and averaged over about 0.1 eV, is highest (0.62) at +1.35 eV. Within 1.5 eV of the Fermi level it is lowest (0.26) at +0.55 eV."]}, "run_times": {"this_property": ["Our DFT code, r²SCAN single point with density of states (13 atoms, 7×7×7 k-mesh, 13×13×13 k-mesh for the density of states): 36 s on 16 vCPUs (AMD EPYC)."]}}